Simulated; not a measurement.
{"formula": "Na2PdH4", "space_group": "I4/mmm", "property": "Seebeck coefficient against doping and temperature", "of": {"carriers": "electrons"}, "method": {"name": "Boltzmann equation at a constant relaxation time, on r²SCAN's bands with spin–orbit coupling", "program": "The DFT code and BoltzTraP2 26.3.1", "known_error": "In our only tests with gaps over 1 eV in r²SCAN, on three oxides and TiCoSb, whose gaps reach 2.2 eV, it fell short of all 14 measured coefficients, typically by a third."}, "notes": ["BoltzTraP2 interpolated the bands from 144 k-points that symmetry leaves distinct, and misses further points near the edges by about 1 meV.", "Each mass is that of one parabolic band with as many electrons and the same conductivity or Seebeck coefficient.", "The values without an axis are for grains of all orientations side by side.", "While one sign of carrier conducts, the coefficient depends on how the relaxation time changes with energy, and not on its length. The second set of values has scattering in proportion to the density of states, which in doped crystals missed measurements by more, nearly always falling short, and sometimes had the wrong sign.", "Doping only moves the Fermi level in the static crystal's bands, which is crude at 10²¹ per cm³. Phonon drag and polarons are left out, and whether the crystal can be so doped or so heated isn't calculated.", "The remaining notes are on the crystal's structure and ground state.", "The gap in r²SCAN is typically 20 to 30% too narrow, by our tests."], "structure": {"cell": {"a": 5.274, "c": 6.511}, "sites": [["Na", "4d", 0, 0.5, 0.25], ["Pd", "2a", 0, 0, 0], ["H", "8h", 0.22, 0.22, 0]], "relaxed_in": "r²SCAN", "starting_structure": "a calculated one from the Materials Project"}, "values": {"net_doping_per_cm3": [1e+18, 1e+19, 1e+20, 1e+21], "seebeck_coefficient_microvolt_per_K": {"300 K": [-454, -260, -104, -31], "600 K": [-558, -362, -182, -61], "900 K": [-622, -424, -236, -89]}, "seebeck_coefficient_with_scattering_by_density_of_states_microvolt_per_K": {"300 K": [-399, -209, -57, -17], "600 K": [-491, -295, -120, -35], "900 K": [-550, -354, -170, -52]}, "seebeck_coefficient_by_axis_microvolt_per_K": {"a": {"300 K": [-453, -260, -102, -31], "600 K": [-554, -358, -178, -60], "900 K": [-617, -420, -232, -88]}, "c": {"300 K": [-456, -263, -112, -32], "600 K": [-570, -373, -194, -63], "900 K": [-634, -437, -247, -91]}}, "conductivity_over_relaxation_time_1e18_per_ohm_m_s": {"300 K": [0.063, 0.63, 6.1, 54], "600 K": [0.061, 0.61, 5.9, 54], "900 K": [0.059, 0.59, 5.8, 53]}, "conductivity_over_relaxation_time_by_axis_1e18_per_ohm_m_s": {"a": {"300 K": [0.072, 0.72, 6.9, 57], "600 K": [0.069, 0.68, 6.6, 57], "900 K": [0.065, 0.65, 6.3, 56]}, "c": {"300 K": [0.044, 0.44, 4.4, 49], "600 K": [0.045, 0.45, 4.6, 48], "900 K": [0.046, 0.46, 4.7, 47]}}, "fermi_level_above_the_conduction_band_bottom_eV": {"300 K": [-0.07, 0.0, 0.1, 0.38], "600 K": [-0.2, -0.08, 0.07, 0.38], "900 K": [-0.35, -0.17, 0.03, 0.36]}, "conductivity_mass_in_electron_masses": {"300 K": [0.45, 0.45, 0.46, 0.52], "600 K": [0.46, 0.46, 0.47, 0.52], "900 K": [0.48, 0.48, 0.49, 0.53]}, "seebeck_mass_in_electron_masses": {"300 K": [0.74, 0.74, 0.82, 1.0], "600 K": [0.83, 0.83, 0.89, 1.0], "900 K": [0.9, 0.9, 0.93, 1.0]}, "highest_power_factor_over_relaxation_time_1e10_W_per_m_K2_s": {"300 K": 7.1, "600 K": 23, "900 K": 44}, "doping_at_that_power_factor_per_cm3": {"300 K": 2e+20, "600 K": 3e+20, "900 K": 5e+20}, "seebeck_coefficient_at_that_power_factor_microvolt_per_K": {"300 K": -73, "600 K": -109, "900 K": -124}, "with_a_coefficient_of_at_least_100_microvolt_per_K": {"highest_power_factor_over_relaxation_time_1e10_W_per_m_K2_s": {"300 K": 6.7}, "doping_at_that_power_factor_per_cm3": {"300 K": 1e+20}, "seebeck_coefficient_at_that_power_factor_microvolt_per_K": {"300 K": -101}}, "gap_of_these_bands_eV": 2.5}, "ground_state": {"method": "r²SCAN", "program": "dft", "energy_above_hull_meV_per_atom": 0, "magnetic_order": "none"}, "notes_on_the_results": {"notes": ["The bands have a gap of 2.50 eV, against a gap of 2.53 eV without spin–orbit coupling.", "Within 0.3 eV of their bottom, the conduction bands have minima at the zone-boundary point k = (0.5, 0.5, 0.5) (2 valleys) and at the zone-boundary point k = (0, 0, 1) (one valley, 0.12 eV higher). Here k is in the reciprocal axes of the conventional cell. Valleys with a barrier of under 15 meV between them count as one.", "The highest power factor is sought among the dopings of 10¹⁷ to 10²¹ per cm³ that give the coefficient the carriers' own sign, and leave the Fermi level within 0.5 eV of the gap. At 300 K its coefficient is under 100 μV/K in size, so the carriers' own conduction of heat would leave a poor thermoelectric."]}, "run_times": {"this_property": ["r²SCAN+SOC single point with band energies, 2 runs (7 atoms, 5×5×5 k-mesh): 8 s (bands at 50 k-points) and 13 s (bands at 92 k-points) on 16 vCPUs (Intel Xeon).", "r²SCAN+SOC single point with band energies (7 atoms, 5×5×5 k-mesh, bands at 34 k-points): 14 s on 4 vCPUs (Intel Xeon).", "BoltzTraP2, band interpolation and Boltzmann transport (7 atoms, 5 bands, 144 irreducible k-points): 6 s on 4 vCPUs (AMD EPYC).", "BoltzTraP2, band interpolation and search for valleys (7 atoms, 5 bands, 144 irreducible k-points): 3 s on 4 vCPUs (AMD EPYC).", "Together these used 7.1 vCPU-minutes."]}}